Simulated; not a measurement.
{"formula": "Sr2ZnO3", "space_group": "Pnma", "property": "point defect", "of": {"defect": "Sr vacancy", "site": ["Sr", "4c", 0.2196, 0.25, 0.9514]}, "method": {"name": "HSE06 supercell at one k-point, with the atoms held where r²SCAN left them after a search in PBEsol, and corrected for its size", "program": "VASP 6.6.1, with our DFT code for the band gap and the permittivities, and pydefect 0.10.1 for the correction", "known_error": "This sort of defect wasn't checked systematically, but donors' levels deeper than 0.1 eV were 0.3 eV from measured ones on average, and anion vacancies' 0.5 eV; it binds localised holes less deeply than our study in r²SCAN, by up to 2 eV in the widest gaps."}, "notes": ["Only the nearest neighbours are listed, so longer bonds may be left out.", "The remaining notes are on the crystal's structure and ground state.", "The gap in r²SCAN is typically 20 to 30% too narrow, by our tests."], "caution": "Some of these results are doubtful; see the notes after them.", "values": {"host_band_gap_eV": 4.3, "stable_charges": null, "transition_levels": [{"charges": "+2/+1", "above_valence_band_eV": 0.18, "below_conduction_band_eV": 4.12}, {"charges": "+1/0", "above_valence_band_eV": null, "below_conduction_band_eV": null}, {"charges": "0/-2", "above_valence_band_eV": null, "below_conduction_band_eV": null}]}, "structure": {"cell": {"a": 7.222, "b": 3.485, "c": 13.917}, "sites": [["Sr", "4c", 0.0912, 0.25, 0.2175], ["Sr", "4c", 0.2196, 0.25, 0.9514], ["Zn", "4c", 0.1121, 0.25, 0.6248], ["O", "4c", 0.0197, 0.25, 0.4], ["O", "4c", 0.1655, 0.25, 0.7667], ["O", "4c", 0.363, 0.25, 0.5711]], "relaxed_in": "r²SCAN", "starting_structure": "a guess, made by putting other elements into another crystal's structure, and relaxing or resizing it with learned potentials"}, "ground_state": {"method": "r²SCAN", "program": "our DFT code", "energy_above_hull_meV_per_atom": 6, "magnetic_order": "none"}, "notes_on_the_results": {"notes": ["Charges from +4 to −2 were calculated, in a supercell of 96 atoms whose images lie 10.0 Å apart. There, at one mean-value k-point, away from Γ, VASP relaxed 58 defect structures with PBEsol, and then, with r²SCAN, the best at each charge that the defect held. A relaxation stops, often at its first step in the second functional, once it is predicted to gain under 4 meV more in the first or 8 meV in the second, and that gain is counted. One that runs out of steps may have up to 50 meV left. The size correction (after Kumagai and Oba) uses a static permittivity of 12.6 to 13.7 by axis. Of two sites it is on the one that is lowest at a charge of −2, by 0.21 eV in PBEsol. Its other charges were started only there, and on another site its levels may differ.", "VASP then ran HSE06 on five of the defect's structures and on the perfect cell, with the atoms held. Those are the states that were stable in r²SCAN or might become so, and the hybrid hasn't tested any other charge. The valence-band top is the perfect cell's highest level, moved by r²SCAN's step from its k-point to the true top, and the gap of 4.3 eV is HSE06's by our DFT code.", "The study in r²SCAN has these doubts. The closed shell at a charge of 0 came out unstable beside a stable open one, from whose structure it wasn't started. So a lower form or spin of it may have been missed, and its energy and levels aren't settled. With the Fermi level at the valence-band top, Zn on Sr's site and a distant vacancy of Zn together cost 1.0 eV less, so there this vacancy may turn into such a pair. By this method a hole also traps itself in the perfect crystal, by 0.44 eV, so no more than the rest of its depth binds it to the defect. The hybrid ran only on its structures, so a level beside a charge of 0 isn't settled here either.", "As the Fermi level rises through the gap, the defect's charge seems to go from +2 to +1, then 0, then −2. (+2/+1) lies 0.18 eV above the valence-band top and 4.12 eV below the conduction-band bottom. (+1/0) isn't settled, and came out 0.19 eV above the valence-band top and 4.11 eV below the conduction-band bottom. (0/−2) isn't settled, and came out 0.84 eV above the valence-band top and 3.46 eV below the conduction-band bottom. It takes more than one electron at once, but there the charge −1 lies 0.05 eV higher, so near that a negative U isn't shown.", "Counting from the valence-band top, the study from r²SCAN's energies, in the same gap, has (+2/+1) at 0.31 eV; (+1/−1) unsettled at 0.36 eV; (−1/−2) at 1.23 eV. That study's energy at a charge of −1 isn't plain r²SCAN's, whose self-interaction tends to spread a carrier. The trapped hole's energy is taken from its orbital, as calculated in the same structure without that carrier. Not all of that study's levels are settled.", "At a charge of −2, its 7 nearest O (at first 2.48 to 3.00 Å away) move about 0.15 Å outwards, and its nearest Zn (at first 3.03 Å away) moves about 0.2 Å inwards. At a charge of 0, one O atom nearby moves 1.7 Å, and then has 1 O at 1.52 Å. At a charge of +1, with one unpaired electron and 48% of the atoms' spin on one O, one O atom nearby moves 2.9 Å, and then has 1 O at 1.44 Å. At a charge of +2, one O atom nearby moves 2.9 Å, and then has 1 O at 1.51 Å, while one other O atom moves 1.7 Å towards the site.", "At a charge of +1, HSE06 leaves a force of 1.5 eV/Å, net of any in the perfect cell, on an atom, so that state might gain up to some tenths of an eV by relaxing. With self-interaction taken out, the study in r²SCAN traps a hole 1.23 eV from the valence-band top, at a charge of −1. Methods can differ by half an eV or more on such a carrier, even on one structure.", "At a charge of 0 or above, the vacancy's holes can bond the anions around it in many ways. So further starting structures brought those anions together, or moved one towards the empty site. The most promising new structures, if any, were also relaxed in r²SCAN, and count where it finds them clearly lower. A still lower one isn't ruled out. That near the valence-band top, and at so high a charge, (+2/+1) may not lie in the gap at all, given the error of the correction for the cell's size.", "In the study in r²SCAN, the last hole at a charge of +2 is bound hardly more deeply, if at all, than one that traps itself in the perfect crystal, which gains 0.44 eV with its self-interaction avoided. So it may belong or pass to the host, and that charge may not be stable. HSE06 often makes so wide a gap too narrow, by a few tenths of an eV or, in the widest, by over 2 eV, so levels may lie further from one edge or both than is given, and one just inside the true gap may be missed."]}, "run_times": {"this_property": ["Our DFT code, r²SCAN single point (24 atoms, 30 k-points): 18 s on 4 vCPUs (AMD EPYC).", "Our DFT code, HSE06 single point (24 atoms, 24 k-points): 64 s on 16 vCPUs (AMD EPYC).", "Our DFT code, r²SCAN single point with band energies (24 atoms, 72 k-points, bands at 4 k-points): 26 s on 4 vCPUs (AMD EPYC).", "Our DFT code, r²SCAN DFPT Γ-point phonons, permittivity and Born charges with their ground state (24 atoms, 30 k-points, further k-points of its own for the field's response): 78 s on 16 vCPUs (AMD EPYC).", "pydefect, finite-size charge corrections, 64 runs: 2 to 11 s each on 4 vCPUs, summing to 3.0 min.", "Its runs, timed or not, include those on the perfect crystal, and the semilocal search for the defect's structures."]}}